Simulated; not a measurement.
{"formula": "Gd2RuGa6", "space_group": "Fm-3m", "property": "Mössbauer parameters", "of": {"nucleus": "155Gd"}, "method": {"name": "r²SCAN", "program": "dft", "known_error": "In our tests its isomer shifts missed 17 measured ones by 0.02 mm/s on average, of a range of 0.7."}, "notes": ["The parameters are for atoms at rest. Velocities are for the γ ray of 86.5 keV. The coupling is eQVzz, for the ground level's tabulated quadrupole moment Q of +1270 mb (Stone, IAEA, INDC(NDS)-0833, 2021).", "The isomer shift is against a source in SmPd₃, from the density at the nucleus by a straight line that is fitted to the measured shifts of 17 sites. Thirteen of those sites are in closely related silicides, and none is in an oxide. In our tests on three metals, Vzz was 0.4 to 1.6 times the measured one.", "Spin–orbit coupling is left out, which can move the gradients at and beside Gd. In our tests it moved some heavy elements' by next to nothing, and Bi's in Bi₂Se₃ by over half.", "The gradients are those of the magnetic state, whose order, uneven filling of the orbitals or slight distortion can give a site a gradient or an asymmetry that the structure's symmetry forbids.", "The remaining notes are on the crystal's structure and ground state.", "r²SCAN can choose the wrong magnetic order in a metal."], "caution": "Some of these results are doubtful; see the notes after them.", "structure": {"cell": {"a": 8.746}, "sites": [["Gd", "8c", 0.25, 0.25, 0.25], ["Ru", "4a", 0, 0, 0], ["Ga", "24e", 0.2841, 0, 0]], "relaxed_in": "r²SCAN", "starting_structure": "a guess, made by putting other elements into another crystal's structure, and relaxing or resizing it with learned potentials"}, "values": {"sites": {"Gd": {"isomer_shift_mm_per_s": 0.64, "quadrupole_coupling_mm_per_s": -0.06, "Vzz_1e21_V_per_m2": -0.134, "asymmetry": 0, "Vzz_axis": "along ⟨100⟩"}}}, "ground_state": {"method": "r²SCAN", "program": "dft", "energy_above_hull_meV_per_atom": 32, "magnetic_order": "antiferromagnetic"}, "notes_on_the_results": {"notes": ["At Gd, a coarser mesh of k-points changes the quadrupole coupling by 0.01 mm/s.", "No hyperfine field is given, since in our tests at Eu and Gd its contact part was 3 to 8 times the whole measured field.", "The structure's symmetry would allow no gradient at Gd, but the magnetic order, or a distortion too slight to be shown, breaks that symmetry."]}, "run_times": {"this_property": ["r²SCAN single point with electric field gradients, 2 runs (18 atoms, spin-polarised): 29 s (576 k-points) and 34 s (256 k-points) on 16 vCPUs."]}}